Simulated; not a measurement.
{"formula": "Sc2MoMn", "space_group": "P4mm", "property": "magnetic ground state among collinear orders", "method": {"name": "r²SCAN", "program": "dft", "known_error": "On metals of V to Ni other than oxides and halides in our tests, it told rightly whether a magnet has a net moment or is an antiferromagnet in 82 of 96, made strong magnets' net moments 14% too large on average, and gave moments to 13 of 22 that have no magnetic order. Its competing phases and elements may have used any of our builds. Put on one zero, their energies agreed within 0.13 meV per atom in nine of ten, but about one magnetic run in fifty ended in another state."}, "notes": ["The moments are spins alone, and a site's is that within a sphere whose radius is about 0.4 of its atom's shortest bond.", "A label such as Sc1 counts that element's sites, in the structure's order.", "Moments that are too large can reverse the polarisation's sign, as they do in iron.", "In our tests r²SCAN made most magnetic metals' net moments too large, a few by over half. A weak moment can be several times too large, and even a large one may not be real."], "caution": "Some of these results are doubtful; see the notes after them.", "structure": {"cell": {"a": 3.152, "c": 7.799}, "sites": [["Sc", "1a", 0, 0, 0], ["Sc", "1b", 0.5, 0.5, 0.3536], ["Mo", "1a", 0, 0, 0.5907], ["Mn", "1b", 0.5, 0.5, 0.7557]], "relaxed_in": "r²SCAN", "starting_structure": "a calculated one from the Alexandria database"}, "values": {"magnetic_order": "ferrimagnetic", "kind_of_order_is_decided_in_this_method": true, "net_moment_μB_per_formula_unit": 1.72, "magnetisation_T": 0.26, "site_moments_μB": {"Sc1": -0.31, "Sc2": 0.19, "Mo": -0.94, "Mn": 2.98}, "spin_polarisation_at_fermi_level_percent": -17, "list_of_orders": [{"order": "parallel spins on Mn with Mo opposed", "energy_meV_per_magnetic_atom": 0}, {"order": "spins opposed in none of the Mn–Mn pairs at 3.15 Å, none at 4.45 Å and half at 7.80 Å", "energy_meV_per_magnetic_atom": 14.8}, {"order": "spins opposed in none of the Mn–Mn pairs at 3.15 Å, none at 4.45 Å and all at 7.80 Å", "energy_meV_per_magnetic_atom": 31}, {"order": "spins opposed in half of the Mn–Mn pairs at 3.15 Å, all at 4.45 Å and none at 7.80 Å", "energy_meV_per_magnetic_atom": 84}, {"order": "spins opposed in all of the Mn–Mn pairs at 3.15 Å, none at 4.45 Å and none at 7.80 Å", "energy_meV_per_magnetic_atom": 294}]}, "ground_state": {"method": "r²SCAN", "program": "dft", "energy_above_hull_meV_per_atom": 162}, "notes_on_the_results": {"notes": ["By their coarse meshes of k-points, the list's energies can be several meV off.", "The polarisation is averaged over about 0.1 eV, and is negative since it favours the minority spin.", "This is the lowest state found from ten collinear starts. The list's distances and energies, per Mn, are from rougher runs with fewer k-points, on the structure relaxed from parallel spins. With the two compared states relaxed and with the full k-points, the best other state of short period whose large spins aren't parallel (spins opposed in none of the pairs at 3.15 Å, none at 4.45 Å and all at 7.80 Å) lies 13.1 meV per Mn higher. An order that turns over less often, as with two layers up and two down, or unevenly, as with one spin in four, lies closer to parallel spins, at +7.1 meV per Mn with the full k-points, but isn't counted as the best other state. The list leaves out further states, from +114 up.", "The best other state, which lay at +31 meV per Mn in the rougher runs, has relaxed into a structure that differs from the ground state's by a strain of up to 2.9% and shifts of up to 0.03 Å. A start with parallel spins that is relaxed from there reaches no clearly lower form."]}}